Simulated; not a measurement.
{"formula": "SrNb2O4", "space_group": "Pbcm", "property": "point defect", "of": {"defect": "S on O's site", "site": ["O", "4d", 0.4876, 0.6461, 0.25]}, "method": {"name": "r²SCAN supercell at one k-point, searched from several starting structures in PBEsol, relaxed in VASP, given its energies by single points in our DFT code, corrected for its size, and set against HSE06's band edges", "program": "VASP 6.6.1 for the supercells' structures, with our DFT code for their energies, our DFT code for the band edges and the permittivity, and pydefect 0.10.1 for the correction", "known_error": "This sort of defect wasn't checked systematically, but donors' levels deeper than 0.1 eV were 0.4 eV from measured ones on average, and anion vacancies' 0.6 eV; formation energies were 0.5 eV off for Schottky and Frenkel pairs, nearly all in halides, and a like calculation of neutral oxygen vacancies was 0.8 eV off. All those tests but the oxygen vacancies' had VASP's energies for the supercells, and not our DFT code's. The cells weren't relaxed again in our DFT code, which would usually change the energies only slightly."}, "notes": ["O₂ is taken as no richer than at 1000 K and 1 bar, and all else is at 0 K.", "The remaining notes are on the crystal's structure and ground state.", "The gap in r²SCAN is typically 20 to 30% too narrow, by our tests."], "caution": "Some of these results are doubtful; see the notes after them.", "structure": {"cell": {"a": 5.092, "b": 12.537, "c": 5.879}, "sites": [["Sr", "4d", 0.1987, 0.0036, 0.25], ["Nb", "4c", 0.3454, 0.25, 0], ["Nb", "4d", 0.1572, 0.7472, 0.25], ["O", "4d", 0.4876, 0.6461, 0.25], ["O", "4d", 0.4886, 0.8507, 0.25], ["O", "8e", 0.0093, 0.1445, 0.5044]], "relaxed_in": "r²SCAN", "starting_structure": "a calculated one from the Materials Project"}, "values": {"host_band_gap_eV": 1.89, "stable_charges": [0], "transition_levels": [], "formation_energy_with_fermi_level_at_valence_band_top_eV": {"0": 0.64, "-1": 2.69, "-2": 4.92}, "formation_energy_with_fermi_level_in_mid_gap_eV": 0.64, "growth_for_these_energies": {"favours_the_defect": "most", "chemical_potentials_from_elements_at_0_K_eV": {"S": -1.86, "O": -3.97}, "in_equilibrium_with": ["solid SrNb₂S₄ (structure by analogy)"]}}, "ground_state": {"method": "r²SCAN", "program": "our DFT code", "energy_above_hull_meV_per_atom": 0, "magnetic_order": "none"}, "notes_on_the_results": {"notes": ["Charges from +2 to −2 were calculated, in a supercell of 112 atoms whose images lie 11.8 Å apart. There, at one mean-value k-point, away from Γ, VASP relaxed 15 defect structures with PBEsol, and then, with r²SCAN, the best at each charge that the defect held. A relaxation stops, often at its first step in the second functional, once it is predicted to gain under 4 meV more in the first or 8 meV in the second, and that gain is counted. One that runs out of steps may have up to 50 meV left. The size correction (after Kumagai and Oba) uses a static permittivity of 8.0 to 14.1 by axis. Of three sites it is on the one that is lowest at a charge of 0, by 0.13 and 0.59 eV in PBEsol. Its other charges were started only there, and on another site its levels may differ.", "Aligned by the mean electrostatic potential, HSE06's valence-band top lies 0.28 eV below r²SCAN's, and its conduction-band bottom 0.30 eV above r²SCAN's, whose gap is 1.31 eV with the supercell's settings. Unless it is said below, a deep level stays put while those edges move, so its depth changes by that edge's shift.", "The formation energies and levels are from single points in our DFT code with r²SCAN, at the same k-point, on the structures that VASP relaxed: the perfect cell's and the defect's at charges of 0, −1 and −2. The elements' energies are our DFT code's too, as the chemical potentials are. The structures, the spins and the orbitals that decide which states count are VASP's. So are r²SCAN's own gap and band edges above.", "The defect is neutral at every Fermi level, with no level in the gap. No negative state was found to be stable in the gap (though the crossing (0/−1) lies only 0.16 eV inside the conduction band).", "At a charge of 0, it has 3 Nb at 2.38 to 2.53 Å, 1 Sr at 2.64 Å and 2 O at 2.90 Å, where O had 3 Nb at 2.11 to 2.14 Å, 1 Sr at 2.40 Å and 3 O at 2.57 to 2.94 Å (of which 1 O is now 3.03 Å away), and lies 0.5 Å off the site.", "At a charge of −1 and −2, where it isn't stable, the last carriers may be the band's own, which only so small a cell holds near the defect. An electron that might trap itself beside it wasn't sought. Only the nearest neighbours are listed, so longer bonds may be left out."]}, "run_times": {"this_property": ["Our DFT code, r²SCAN single point, 5 runs: from 16 s (28 atoms, 24 k-points) to 3.7 min (112 atoms, 1 k-point, charged cell) on 4 vCPUs (Intel Xeon), summing to 11 min.", "Our DFT code, HSE06 single point with band energies (28 atoms, 64 k-points, bands at 3 k-points): 2.8 min on 32 vCPUs (AMD EPYC).", "Our DFT code, r²SCAN single point with band energies (28 atoms, 64 k-points, bands at 4 k-points): 27 s on 4 vCPUs (AMD EPYC).", "Our DFT code, r²SCAN DFPT Γ-point phonons, permittivity and Born charges with their ground state (28 atoms, 48 k-points, further k-points of its own for the field's response): 2.4 min on 16 vCPUs (AMD EPYC).", "pydefect, finite-size charge corrections, 19 runs: 2 to 5 s each on 4 vCPUs, summing to 53 s.", "Its runs, timed or not, include those on the perfect crystal, and any on an element, but not those behind its hull of competing phases."]}}